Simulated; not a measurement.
{"formula": "NbRuSb", "space_group": "F-43m", "property": "point defect", "of": {"defect": "Te on Sb's site"}, "method": {"name": "DD-RSH-CAM supercell at one k-point, with the atoms held where r²SCAN left them after a search in PBEsol, and corrected for its size", "program": "VASP 6.6.1, with our DFT code for the band gap and the permittivities, and pydefect 0.10.1 for the correction", "known_error": "Seventeen donors' levels were 0.19 eV from measured ones on average, but the six deeper than 0.1 eV were 0.4 off and the worst 1.7."}, "notes": ["Charges from +1 to −1 were calculated, in a supercell of 48 atoms whose images lie 10.7 Å apart. There, at one mean-value k-point, away from Γ, VASP relaxed eight defect structures with PBEsol, and then, with r²SCAN, the best at each charge that the defect held. A relaxation stops, often at its first step in the second functional, once it is predicted to gain under 4 meV more in the first or 8 meV in the second, and that gain is counted. One that runs out of steps may have up to 50 meV left. The size correction (after Kumagai and Oba) uses a static permittivity of 35.", "Only the nearest neighbours are listed, so longer bonds may be left out.", "A shallow level's depth isn't the hybrid's own, since the model takes its mass and permittivity from the study in r²SCAN."], "caution": "Some of these results are doubtful; see the notes after them.", "structure": {"cell": {"a": 6.162}, "sites": [["Nb", "4a", 0, 0, 0], ["Ru", "4c", 0.25, 0.25, 0.25], ["Sb", "4b", 0.5, 0.5, 0.5]], "relaxed_in": "r²SCAN", "starting_structure": "a calculated one from the Materials Project"}, "values": {"host_band_gap_eV": 0.82, "stable_charges": [1, 0], "further_charges_may_be_stable": true, "transition_levels": [{"charges": "+1/0", "above_valence_band_eV": 0.82, "below_conduction_band_eV": 0.0, "kind": "shallow donor"}]}, "ground_state": {"method": "r²SCAN", "program": "our DFT code", "energy_above_hull_meV_per_atom": 0, "magnetic_order": "none"}, "notes_on_the_results": {"notes": ["VASP then ran DD-RSH-CAM on two of the defect's structures and on the perfect cell, with the atoms held. Those are the states that were stable in r²SCAN or might become so, and the hybrid hasn't tested any other charge. The valence-band top is the perfect cell's highest level, moved by r²SCAN's step from its k-point to the true top, and the gap of 0.8 eV is DD-RSH-CAM's by our DFT code. These values leave out spin–orbit coupling, which narrows the ground state's gap by 0.02 eV. DD-RSH-CAM's share of exact exchange falls from 100% at short range to 5% at long range, which is the inverse of the crystal's electronic permittivity, and is half way between at 0.3 Å. Where a band edge is made of d levels whose shell isn't full, DD-RSH-CAM's gap can be far too wide: by 1 to 3 eV in the monoxides from MnO to NiO (Liu et al., 2020, J. Phys.: Condens. Matter 32, 015502). In our tests it is 0.7 eV too wide in TiO₂, whose shell is empty, and in LiCoO₂, whose cobalt has no moment, it is 6.5 eV where HSE06 gives 4.2.", "As the Fermi level rises through the gap, the defect's charge goes from +1 to 0. (+1/0) is shallow: no deeper state of its electron was found, and a hydrogen-like model with a calculated band mass of 0.31 free-electron masses binds it by under 0.01 eV. No negative state was found to be stable in the gap.", "Counting from the valence-band top, the study from r²SCAN's energies, in HSE06's gap of 1.0 eV, has (+1/0) shallow, under 0.01 eV from the conduction-band bottom by a hydrogen-like model.", "At a charge of +1, it has 4 Ru at 2.64 Å and 6 Nb at 3.10 Å, where Sb had 4 Ru at 2.67 Å and 6 Nb at 3.08 Å.", "In DD-RSH-CAM some of the charge is in a band at a charge of 0, so that state is left out.", "This method can miss carriers that trap themselves on low-spin Co in its oxides, so it may miss one on Ru here, and a shallow level may in truth be deep. At a charge of −1 the extra electrons spread widely from each of the search's usual starting structures that settled in PBEsol, whose conduction band lies too low. So four distorted starting structures were relaxed again at a k-point where that band lies 0.77 eV higher. None gave a settled structure with those electrons localised in the gap. A DX centre isn't ruled out.", "These further numbers aren't settled. A state at a charge of 0 isn't counted, since some of the charge is in a band. If it is counted, then by DD-RSH-CAM's own states, at +1 and 0, (+1/0) lies 0.25 eV inside the conduction band. The energy of so spread an electron depends on the cell. At its one k-point, the perfect crystal's lowest empty level lies 0.43 eV above the conduction-band bottom, and the electron gains up to 0.10 eV by exchange with itself.", "The remaining notes are on the crystal's structure and ground state.", "Without spin–orbit coupling, a narrow gap in r²SCAN of a compound of Sb, Te, Hg or Tl can be too wide as well as too narrow."]}, "run_times": {"this_property": ["Our DFT code, r²SCAN DFPT permittivity and Born charges with their ground state (3 atoms, 6×6×6 k-mesh, further k-points of its own for the field's response): 10 s on 4 vCPUs (AMD EPYC).", "Our DFT code, RPA@r²SCAN dielectric matrix at one q-point with its ground state (3 atoms, 2×2×2 k-mesh, 525 empty bands, 150 eV screening cutoff): 4 s on 4 vCPUs (AMD EPYC).", "Our DFT code, DD-RSH-CAM single point (3 atoms, 6×6×6 k-mesh): 10 s on 16 vCPUs (AMD EPYC).", "Our DFT code, DD-RSH-CAM's screened stand-in single point with band energies (3 atoms, 6×6×6 k-mesh, bands at 3 k-points): 25 s on 16 vCPUs (AMD EPYC).", "Our DFT code, r²SCAN single point (3 atoms, 6×6×6 k-mesh): 6 s on 4 vCPUs (AMD EPYC).", "Our DFT code, HSE06 single point with band energies (3 atoms, 6×6×6 k-mesh, bands at 3 k-points): 20 s on 16 vCPUs (AMD EPYC).", "Our DFT code, r²SCAN single point with band energies (3 atoms, 7×7×7 k-mesh, bands at 4 k-points): 5 s on 4 vCPUs (AMD EPYC).", "Our DFT code, r²SCAN DFPT Γ-point phonons, permittivity and Born charges with their ground state (3 atoms, 6×6×6 k-mesh, further k-points of its own for the field's response): 14 s on 4 vCPUs (AMD EPYC).", "pydefect, finite-size charge corrections, 8 runs: 2 to 3 s each on 4 vCPUs (Intel Xeon), summing to 18 s.", "Its runs, timed or not, include those on the perfect crystal, and the semilocal search for the defect's structures."]}}